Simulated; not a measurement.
{"formula": "Li2BeSiO4", "space_group": "C222_1", "property": "band gap", "method": {"name": "HSE06, without phonons or spin–orbit coupling, but for the values that name the coupling", "program": "dft"}, "notes": ["The remaining notes are on the crystal's structure and ground state.", "A real form can lie above another if it is made at high pressure or temperature. DFT can also misrank two forms, as r²SCAN puts rutile above anatase, and hcp Co above bcc."], "structure": {"cell": {"a": 6.842, "b": 6.903, "c": 6.091}, "sites": [["Li", "4a", 0.1819, 0, 0], ["Li", "4b", 0, 0.3035, 0.25], ["Be", "4a", 0.8193, 0, 0], ["Si", "4b", 0, 0.68, 0.25], ["O", "8c", 0.0307, 0.1861, 0.5332], ["O", "8c", 0.1868, 0.466, 0.7808]], "relaxed_in": "r²SCAN", "starting_structure": "a calculated one from the Materials Project"}, "values": {"band_gap_eV": 7.69, "gap_type": "direct", "valence_top_at": "Γ", "conduction_bottom_at": "Γ", "least_direct_gap_eV": 7.69, "band_gap_with_spin_orbit_eV": 7.69}, "ground_state": {"method": "r²SCAN", "program": "dft", "energy_above_hull_meV_per_atom": 7, "band_gap_eV": 6.58, "magnetic_order": "none"}, "notes_on_the_results": {"notes": ["Spin–orbit coupling doesn't change the gap in r²SCAN on this structure, and so is taken not to change HSE06's.", "The remaining notes are on the crystal's structure and ground state.", "The crystal lies 7 meV per atom above another structure of this formula, one from the Materials Project in space group Pc."], "on_the_method": {"known_error": "In our tests on 19 crystals other than halides to which it gave over 6 eV, HSE06 missed the measured gap, mostly an edge of absorption, by 0.65 eV on average, and was usually too narrow."}}, "run_times": {"this_property": ["HSE06 single point with band energies (16 atoms, 32 k-points, bands at 1 k-point): 15 s on 16 vCPUs (AMD EPYC).", "r²SCAN+SOC single point with band energies (16 atoms, 72 k-points, with a search for the band edges over many further k-points): 25 s on 16 vCPUs (AMD EPYC).", "Together these used 11 vCPU-minutes.", "Of these, the runs added for a study of the band edges with spin–orbit coupling (methods run: r²SCAN+SOC) used 6.7 vCPU-minutes.", "A calculation may also rest on runs that weren't added for it."]}}